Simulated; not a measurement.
{"formula": "BaGaB4O8(OH)·H2O", "space_group": "P-1", "property": "band gap under pressure", "method": {"name": "r²SCAN, from cells of slightly less and more volume with the shape and atoms relaxed, at 0 K", "program": "dft", "known_error": "In our tests of r²SCAN on nine mostly stiff crystals without moments, the gap's dE/d ln V was on average 1.0 eV from the measured one and its dE/dP 7 meV per GPa, though a soft crystal's error per GPa can be many times that."}, "notes": ["The remaining notes are on the crystal's structure and ground state.", "The gap in r²SCAN is typically 20 to 30% too narrow, by our tests."], "structure": {"cell": {"a": 7.092, "b": 7.143, "c": 9.865, "alpha": 106.91, "beta": 91.11, "gamma": 119.21}, "sites": [["Ba", "2i", 0.0793, 0.2934, 0.2065], ["Ga", "2i", 0.3918, 0.9098, 0.1184], ["H", "2i", 0.1416, 0.3301, 0.5282], ["H", "2i", 0.152, 0.1066, 0.4706], ["H", "2i", 0.3786, 0.8253, 0.4042], ["B", "2i", 0.0632, 0.2513, 0.8556], ["B", "2i", 0.2993, 0.6002, 0.7941], ["B", "2i", 0.3741, 0.7619, 0.5902], ["B", "2i", 0.4421, 0.3664, 0.8454], ["O", "2i", 0.0893, 0.4311, 0.8208], ["O", "2i", 0.086, 0.1856, 0.446], ["O", "2i", 0.118, 0.8904, 0.1025], ["O", "2i", 0.2333, 0.2043, 0.856], ["O", "2i", 0.2471, 0.5945, 0.6471], ["O", "2i", 0.3164, 0.6969, 0.4422], ["O", "2i", 0.3664, 0.8247, 0.8987], ["O", "2i", 0.379, 0.6433, 0.1197], ["O", "2i", 0.4613, 0.028, 0.3281], ["O", "2i", 0.47, 0.5428, 0.8034]], "relaxed_in": "r²SCAN", "starting_structure": "a measured one from the Crystallography Open Database"}, "values": {"gap_slope_with_pressure_meV_per_GPa": 69.4, "gap_slope_with_log_volume_eV": -3.99, "least_direct_gap_slope_with_log_volume_eV": -3.95, "hydrostatic_bulk_modulus_GPa": 57.5}, "ground_state": {"method": "r²SCAN", "program": "dft", "energy_above_hull_meV_per_atom": 1, "band_gap_eV": 5.68, "magnetic_order": "none"}, "notes_on_the_results": {"notes": ["With 2% less and more volume (steps of 0.02 in ln V), and the shape and atoms relaxed, the pressure changes by +1.20 and −1.10 GPa, which is a bulk modulus of 57.5 GPa. Each 1% of volume changes a by 0.34%, b by 0.28% and c by 0.30%, and the angles too.", "The r²SCAN gap changes by +79 meV when squeezed and by −81 meV when stretched, so dE/d ln V is −3.99 eV and dE/dP is 69.4 meV per GPa.", "The least direct gap changes by +79 meV when squeezed and by −80 meV when stretched, so its dE/d ln V is −3.95 eV and its dE/dP is 68.7 meV per GPa."]}, "run_times": {"this_property": ["r²SCAN relaxation in a fixed cell, 9 runs (38 atoms, 108 k-points): from 42 s (4 steps) to 77 s (8 steps) on 16 vCPUs (AMD EPYC), summing to 9.2 min.", "r²SCAN single point with band energies, 3 runs (38 atoms, 32 k-points, bands at 52 k-points): 10 to 27 s each on 16 vCPUs (AMD EPYC), summing to 53 s.", "Together these used 2.7 vCPU-hours."]}}